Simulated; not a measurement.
{"material": "amorphous La₂Si₂O₇", "defect": "interstitial Ag", "method": "These results are calculated by density functional theory, in the hybrid HSE06 unless a key names another functional. The film is modelled by 6 periodic cells, with no surface, which were chosen from 8 for a low energy, a wide gap and few dangling bonds. First the learned potential PET-MAD-S 1.6 quenched them from the melt at about 70 K/ps, with springs to keep hot anions from pairing. r²SCAN then aged each by keeping whichever of over 100 local disturbances lowered it, and r²SCAN+rVV10 relaxed it to zero stress. Plain r²SCAN then relaxed its atoms once more. Each site is a random hollow of a cell. The film only relaxes about the defect, and isn't melted or annealed with it, so an impurity that was there during growth may be bonded otherwise. The search can move the defect by a bond or more, and to another place at each charge. Our plane-wave PAW DFT code relaxed each charge at fixed volume and spin, first in r²SCAN (500 eV) from distorted starts and from the neighbouring charges' structures, and then in HSE06 (450 eV) from the best of those, and at some sites also from the bond that two holes make in the cell with nothing added, at Γ. Spin–orbit coupling and zero-point motion are left out. Charged cells have Kumagai and Oba's correction, and vertical levels that of Gake et al., both in our own code, with the film's dielectric constants from perturbation theory in r²SCAN, at Γ in one to three of its cells. A carrier that is trapped away from the defect gets a point charge of its own, even in a neutral cell. Where such a neutral has one pair and no spin, the defect's point charge is shifted by the dipole of the ions' moves. With a distant carrier the correction is rough, and can be off by more than the error stated below.", "known_error": "In our tests, mostly on vacancies, H and main-group guests in oxides and nitrides, a site's thermodynamic level in HSE06 moved by 0.05 eV in VASP at the same structures (root mean square), by 0.2 in a cell four times as large, and by 0.2 with 60% more starts, which moved a mean of six sites by 0.1. Most hardly moved, and a few by 1 eV or more. Those starts moved HSE06's vertical levels by 0.4 eV, and formation energies in both HSE06 and r²SCAN by 0.2, apart from two sites in Si₃N₄. Where we compared them, HSE06's gaps of such cells lay from about 1.5 eV under measured ones (SiO₂ and AlN) to about 1 over (Nb₂O₅), so whether a level near an edge is in a real film's gap isn't settled.", "check_against_measurements": "In HSE06, eleven vertical levels in amorphous oxides were 0.9 eV from measured absorption, photoemission and detrapping energies (root mean square), which misses our bar of 0.6, though an absorption also has the attraction that these leave out. The error in a change was 1.2 eV, against 2.1 for predicting none. HSE06's thermodynamic levels in two silicate glasses failed against redox potentials in melts: under 80% of pairs were in order, and changes were worse than predicting none. A melt compensates each charge and these cells don't, and the errors follow the defect's charge, by about 1 eV for each unit.", "definitions": "A level is the Fermi level at which two relaxed charges are equal in energy, whatever barrier lies between them. A vertical level keeps the atoms of its first charge, and has no attraction between electron and hole. Each method's edges are its own highest filled and lowest empty levels of the same cell with nothing added. They can be tail states, and they and the film's own traps can lie on the miscoordinated atoms that a fast quench leaves. U is the level at which a charge gains an electron less that at which it loses one. It is given only at sites where every carrier is on or beside the defect, and the spin on the Ag changes in both steps with no bond between anions made or broken, so its mean needn't be the difference of the mean levels. A carrier counts as spread if under about half of it lies in a sphere of 15 atoms' volume. So small a cell can't hold a shallow, hydrogen-like state. A state with no unpaired electron is spin-restricted. Each method has its own state of each charge, which is the lowest that it found before any correction, except that one with a spread carrier has to be 0.7 eV lower to count, and one with a carrier trapped elsewhere 0.5 eV. Charges that weren't tried can be lower, as the film itself can trap further carriers. A bond is any contact within 0.45 Å of the covalent radii's sum that no third atom bridges at over 80°. But two cations, or two anions, that have two N or O neighbours in common count as bonded only if they share a filled orbital near the gap. Formation energies have the Fermi level at the method's own valence edge, and exchange atoms with fcc Ag. They leave out what the glass itself gained, where undoing the defect shows a gain. If the Ag held all the change, its formal valence would be the charge. An atom's spin or share is that in its Voronoi cell. Where a state lists contacts between the film's cations, two that have an N or O neighbour in common appear only if they share a filled orbital near the gap. A real bond can be missing from that list.", "charges_tried": ["+3", "+2", "+1", "0", "−1"], "site": "6 of 6", "place_angstrom": [5.36, 7.52, 2.56], "the_host_cells_atoms_by_number_of_bonds_in_r2scan": {"La": {"6": 3, "7": 9, "8": 8}, "O": {"2": 5, "3": 45, "4": 20}, "Si": {"4": 20}}, "structure_before_relaxing_made_from_the_r2scan_host": {"lattice_angstrom": [[11.977, -0.311, 0.285], [-0.309, 11.547, -0.32], [0.277, -0.315, 11.584]], "positions_angstrom": {"La1": [6.48, 7.74, 9.42], "La2": [6.66, 2.02, 5.07], "La3": [6.73, 9.96, 1.28], "La4": [5.47, 8.17, 4.59], "La5": [9.79, 0.38, -0.18], "La6": [0.75, 9.2, 0.28], "La7": [9.28, 1.43, 8.03], "La8": [9.36, 7.27, 3.29], "La9": [0.95, -0.21, 9.03], "La10": [10.35, 4.17, 1.32], "La11": [0.18, 10.12, 3.99], "La12": [3.38, 5.8, 7.99], "La13": [4.55, 1.27, 8.06], "La14": [1.19, 6.81, 2.99], "La15": [9.71, 8.81, 7.21], "La16": [10.14, 1.26, 3.69], "La17": [2.3, 3.26, 2.92], "La18": [10.43, 4.46, 5.61], "La19": [10.85, 5.68, 9.47], "La20": [4.13, 1.22, 0.53], "O21": [10.9, 0.72, 9.35], "O22": [4.3, 6.11, 5.93], "O23": [7.11, 6.42, 4.7], "O24": [6.88, 0.84, 7.22], "O25": [5.88, 3.31, 6.88], "O26": [1.76, 9.28, 9.64], "O27": [8.2, 0.31, 10.0], "O28": [4.76, 9.42, 2.6], "O29": [12.27, -0.19, 2.82], "O30": [6.24, 9.87, 10.7], "O31": [9.47, 3.77, 10.65], "O32": [1.03, 2.46, 6.84], "O33": [11.06, 7.54, 11.03], "O34": [10.6, 5.21, 3.43], "O35": [10.61, 9.65, 9.42], "O36": [6.36, 10.16, 8.28], "O37": [7.37, 7.7, 7.06], "O38": [9.0, 10.79, 2.36], "O39": [4.6, 4.47, 3.8], "O40": [3.07, 10.6, 7.9], "O41": [2.05, 1.42, 4.75], "O42": [12.03, 2.73, 4.66], "O43": [4.12, 8.09, 8.87], "O44": [1.0, 4.77, 1.53], "O45": [1.9, 1.77, 1.2], "O46": [6.54, 0.85, 1.4], "O47": [1.96, 8.95, 2.43], "O48": [4.11, 1.54, 3.18], "O49": [1.06, 5.03, 7.97], "O50": [8.48, 10.72, 6.93], "O51": [2.17, 5.01, 4.57], "O52": [11.52, 7.1, 7.72], "O53": [6.55, 3.22, 2.64], "O54": [7.26, 5.24, 10.86], "O55": [7.47, 9.0, 3.43], "O56": [11.27, 1.8, 1.48], "O57": [9.02, 2.71, 5.3], "O58": [3.42, 3.42, 8.47], "O59": [4.2, 3.59, 1.38], "O60": [4.5, 0.99, 5.71], "O61": [8.79, 9.69, -0.13], "O62": [8.8, 2.25, 1.72], "O63": [9.44, 6.7, 5.76], "O64": [9.03, 7.57, 9.39], "O65": [5.59, 0.6, 10.04], "O66": [7.43, 3.43, 8.99], "O67": [1.95, 6.67, 11.94], "O68": [12.51, -0.58, 11.76], "O69": [2.17, 8.09, 7.31], "O70": [0.2, 9.83, 6.65], "O71": [2.98, 1.52, 10.12], "O72": [0.68, 7.87, 5.06], "O73": [5.75, 5.52, 8.5], "O74": [10.85, 3.44, 7.93], "O75": [9.69, 9.52, 4.64], "O76": [3.6, 6.93, 3.56], "O77": [2.86, 10.77, 3.8], "O78": [0.92, 2.81, 9.33], "O79": [5.92, 5.64, 1.75], "O80": [5.99, 10.03, 5.71], "O81": [2.6, 4.29, 10.76], "O82": [3.07, 10.71, 0.98], "O83": [12.04, 4.78, 11.23], "O84": [7.89, 5.05, 6.98], "O85": [8.52, 6.01, 1.39], "O86": [11.41, 8.09, 2.69], "O87": [8.15, 0.09, 4.7], "O88": [11.52, 0.4, 5.7], "O89": [6.63, 7.78, 0.38], "O90": [7.19, 2.75, 11.6], "Si91": [0.62, 1.9, 5.38], "Si92": [2.9, 9.1, 8.48], "Si93": [7.22, 2.29, 1.43], "Si94": [6.64, 4.35, 7.83], "Si95": [7.87, 3.77, 10.53], "Si96": [0.68, 8.25, 6.63], "Si97": [6.78, -0.47, 9.98], "Si98": [7.84, 6.48, 6.12], "Si99": [3.25, 9.93, 2.38], "Si100": [8.46, 10.24, 3.81], "Si101": [5.3, 4.27, 2.32], "Si102": [7.05, 6.28, 0.76], "Si103": [0.5, 1.01, 1.19], "Si104": [1.53, 5.15, 11.66], "Si105": [9.93, 8.52, 10.4], "Si106": [0.46, 3.54, 7.94], "Si107": [3.66, 5.65, 4.53], "Si108": [6.85, 10.77, 6.81], "Si109": [3.55, 0.76, 4.46], "Si110": [2.51, 3.01, 9.75], "Ag111": [5.36, 7.52, 2.56]}}, "gap_in_hse06_ev": 5.77, "gap_in_r2scan_ev": 4.46, "levels": [{"charges": "+3/+2", "above_valence_edge_in_hse06_ev": 1.38, "below_conduction_edge_in_hse06_ev": 4.39, "above_valence_edge_in_r2scan_ev": 0.43, "notes_on_hse06": ["Here a carrier lies mainly on the film's atoms beyond the defect's first neighbours at charge +3 and +2, in a trap that the film has anyway or that the defect made."]}, {"charges": "+2/+1", "above_valence_edge_in_hse06_ev": 1.16, "below_conduction_edge_in_hse06_ev": 4.6, "above_valence_edge_in_r2scan_ev": 0.39, "notes_on_hse06": ["Here a carrier lies mainly on the film's atoms beyond the defect's first neighbours at charge +2, in a trap that the film has anyway or that the defect made."]}, {"charges": "+1/0", "above_valence_edge_in_hse06_ev": 4.46, "below_conduction_edge_in_hse06_ev": 1.31, "above_valence_edge_in_r2scan_ev": 3.61}, {"charges": "0/−1", "above_valence_edge_in_hse06_ev": 4.26, "below_conduction_edge_in_hse06_ev": 1.5, "above_valence_edge_in_r2scan_ev": 3.35}, {"charges": "+3/+1", "above_valence_edge_in_hse06_ev": 1.27, "below_conduction_edge_in_hse06_ev": 4.5, "above_valence_edge_in_r2scan_ev": 0.41, "notes_on_hse06": ["Here a carrier lies mainly on the film's atoms beyond the defect's first neighbours at charge +3, in a trap that the film has anyway or that the defect made."]}, {"charges": "+1/−1", "above_valence_edge_in_hse06_ev": 4.36, "below_conduction_edge_in_hse06_ev": 1.41, "above_valence_edge_in_r2scan_ev": 3.48}], "vertical_levels": [{"from_charge": "0", "to_charge": "+1", "above_valence_edge_in_hse06_ev": 2.65, "below_conduction_edge_in_hse06_ev": 3.12}, {"from_charge": "0", "to_charge": "−1", "above_valence_edge_in_hse06_ev": 5.36, "below_conduction_edge_in_hse06_ev": 0.41}, {"from_charge": "−1", "to_charge": "0", "above_valence_edge_in_hse06_ev": 3.11, "below_conduction_edge_in_hse06_ev": 2.65}], "u_by_charge_in_hse06_ev": {"0": -0.2}, "states_in_hse06": [{"charge": "+3", "unpaired_electrons": 0, "carriers": "some trapped elsewhere in the film", "lowest_of_the_charges_tried_at_fermi_levels": "below 1.27 eV", "formation_energy_in_r2scan_ev": -2.2, "correction_included_in_hse06_ev": 1.69, "bonds_of_the_added_Ag": "O at 2.28, O at 2.42, O at 2.52 Å", "new_bonds_between_anions": ["O38–O61 at 1.46 Å"], "trapped_pairs": [{"what": "two holes, in a new bond", "mainly_on": [{"atom": "O38", "from_the_added_atom_angstrom": 5.9, "bonds": "O at 1.46, La at 2.54, La at 2.61 Å"}, {"atom": "O61", "from_the_added_atom_angstrom": 5.3, "bonds": "O at 1.46, Si at 1.71, La at 2.54, La at 2.58 Å"}]}], "other_minima": [{"uncorrected_energy_over_this_in_hse06_ev": 0.62, "unpaired_electrons": 2}, {"uncorrected_energy_over_this_in_hse06_ev": 0.73, "unpaired_electrons": 2}, {"uncorrected_energy_over_this_in_hse06_ev": 1.56, "unpaired_electrons": 2}], "unpaired_electrons_tried_in_either_method": [0, 2], "starts": {"HSE06": 7, "r²SCAN": 21}, "largest_force_ev_per_angstrom": 0.037, "relaxed_positions_of_atoms_that_moved_over_0.15_angstrom": {"La3": [6.54, 10.04, 1.34], "La7": [9.33, 1.61, 8.21], "La16": [10.16, 1.03, 3.76], "La18": [10.3, 4.38, 5.51], "O24": [6.98, 0.86, 7.09], "O28": [4.69, 9.42, 2.79], "O29": [12.17, -0.37, 2.8], "O35": [10.55, 9.69, 9.56], "O38": [9.14, 10.16, 1.22], "O41": [2.14, 1.57, 4.77], "O45": [1.9, 1.63, 1.3], "O46": [6.48, 0.86, 1.24], "O50": [8.76, 10.92, 7.07], "O55": [7.35, 8.89, 3.32], "O57": [8.99, 2.56, 5.15], "O60": [4.57, 0.84, 5.72], "O61": [8.64, 9.6, -0.03], "O67": [2.1, 6.65, 12.01], "O75": [9.49, 9.67, 4.6], "O76": [3.7, 6.85, 3.44], "O80": [6.88, 9.98, 5.55], "O87": [8.02, -0.02, 3.96], "O88": [11.64, 0.36, 5.63], "O89": [6.32, 7.76, 0.47], "Si100": [7.95, 10.06, 4.27], "Si108": [7.17, 10.88, 6.89], "Ag111": [4.02, 7.22, 0.97]}}, {"charge": "+2", "unpaired_electrons": 1, "carriers": "some trapped elsewhere in the film", "formation_energy_in_r2scan_ev": -1.76, "correction_included_in_hse06_ev": 0.94, "bonds_of_the_added_Ag": "O at 2.28, O at 2.40, O at 2.51 Å", "atoms_with_most_spin": [{"atom": "O38", "spin": 0.84, "from_the_added_atom_angstrom": 6.1, "bonds": "La at 2.43, La at 2.45, La at 2.60 Å"}], "other_minima": [{"uncorrected_energy_over_this_in_hse06_ev": 0.06, "unpaired_electrons": 1}, {"uncorrected_energy_over_this_in_hse06_ev": 0.89, "unpaired_electrons": 1, "carriers": "on or beside the defect"}, {"uncorrected_energy_over_this_in_hse06_ev": 2.7, "unpaired_electrons": 1}], "unpaired_electrons_tried_in_either_method": [1], "starts": {"HSE06": 5, "r²SCAN": 15}, "largest_force_ev_per_angstrom": 0.033, "relaxed_positions_of_atoms_that_moved_over_0.15_angstrom": {"La7": [9.34, 1.61, 8.3], "La16": [10.17, 1.05, 3.74], "O21": [10.94, 0.79, 9.52], "O23": [7.02, 6.54, 4.75], "O37": [7.45, 7.63, 7.19], "O38": [8.85, 10.95, 1.95], "O41": [2.16, 1.55, 4.81], "O46": [6.5, 0.88, 1.25], "O50": [8.78, 10.95, 7.1], "O57": [9.0, 2.65, 5.13], "O60": [4.6, 0.83, 5.68], "O61": [8.78, 9.58, 0.0], "O67": [2.11, 6.64, 11.98], "O75": [9.49, 9.62, 4.68], "O76": [3.71, 6.86, 3.42], "O80": [6.9, 9.93, 5.62], "O87": [8.01, 0.08, 4.24], "O88": [11.65, 0.35, 5.63], "O89": [6.33, 7.75, 0.47], "Si100": [7.98, 10.08, 4.33], "Si108": [7.19, 10.89, 6.92], "Ag111": [4.02, 7.27, 0.96]}}, {"charge": "+1", "unpaired_electrons": 0, "carriers": "on or beside the defect", "lowest_of_the_charges_tried_at_fermi_levels": "above 1.27 eV and below 4.36 eV", "formation_energy_in_r2scan_ev": -1.37, "correction_included_in_hse06_ev": 0.36, "bonds_of_the_added_Ag": "O at 2.30, O at 2.45, O at 2.49 Å", "other_minima": [{"uncorrected_energy_over_this_in_hse06_ev": 0.22, "unpaired_electrons": 0}], "unpaired_electrons_tried_in_either_method": [0, 2], "starts": {"HSE06": 4, "r²SCAN": 14}, "largest_force_ev_per_angstrom": 0.014, "relaxed_positions_of_atoms_that_moved_over_0.15_angstrom": {"O67": [2.14, 6.65, 11.97], "O76": [3.65, 6.89, 3.42], "O89": [6.39, 7.74, 0.43], "Ag111": [4.05, 7.3, 1.0]}}, {"charge": "0", "unpaired_electrons": 1, "carriers": "on or beside the defect", "formation_energy_in_r2scan_ev": 2.24, "bonds_of_the_added_Ag": "O at 2.34, La at 3.25 Å", "atoms_with_most_spin": [{"atom": "Ag111", "spin": 0.52}], "unpaired_electrons_tried_in_either_method": [1], "starts": {"HSE06": 1, "r²SCAN": 15}, "largest_force_ev_per_angstrom": 0.035, "relaxed_positions_of_atoms_that_moved_over_0.15_angstrom": {"O43": [4.18, 8.19, 8.72], "O89": [6.76, 7.79, 0.49], "Ag111": [3.94, 7.07, -0.05]}}, {"charge": "−1", "unpaired_electrons": 0, "carriers": "on or beside the defect", "lowest_of_the_charges_tried_at_fermi_levels": "above 4.36 eV", "formation_energy_in_r2scan_ev": 5.59, "correction_included_in_hse06_ev": -0.1, "bonds_of_the_added_Ag": "La at 3.10, La at 3.69, La at 3.78 Å", "other_minima": [{"uncorrected_energy_over_this_in_hse06_ev": 0.05, "unpaired_electrons": 0}], "unpaired_electrons_tried_in_either_method": [0], "starts": {"HSE06": 2, "r²SCAN": 27}, "largest_force_ev_per_angstrom": 0.037, "relaxed_positions_of_atoms_that_moved_over_0.15_angstrom": {"La1": [6.42, 7.86, 9.25], "La3": [6.68, 9.8, 1.32], "La7": [9.31, 1.49, 8.2], "La8": [9.32, 7.31, 3.11], "La12": [3.42, 5.87, 8.14], "O22": [4.16, 6.01, 6.01], "O23": [6.95, 6.37, 4.69], "O32": [1.06, 2.64, 6.73], "O34": [10.77, 5.32, 3.42], "O38": [8.85, 10.77, 2.36], "O40": [2.91, 10.71, 7.73], "O43": [4.22, 8.31, 8.46], "O52": [11.43, 7.02, 7.61], "O54": [7.44, 5.37, 11.03], "O55": [7.39, 9.05, 3.62], "O57": [9.05, 2.83, 5.12], "O63": [9.37, 6.72, 5.58], "O66": [7.45, 3.58, 9.06], "O85": [8.57, 5.4, 1.67], "O89": [7.49, 7.64, 1.3], "Si92": [2.87, 9.19, 8.31], "Si102": [7.25, 6.09, 1.05], "Ag111": [4.17, 7.36, -0.09]}}]}